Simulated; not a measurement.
{"material": "amorphous In₅₆Sn₄₄ oxide", "family": "amorphous oxide semiconductors", "design": {"base": "Sn", "second": "In", "second_percent": 56, "third": null, "third_percent": 0, "fourth": null, "fourth_percent": 0}, "nominal_atomic_percent": {"In": 20.59, "O": 63.24, "Sn": 16.18}, "method": "One cell of this glass, which learned potentials quenched from the melt and DFT then relaxed. One cell's values scatter about the glass's. Springs kept the hot anions from pairing. So fast a quench leaves more disorder than a real glass has, and the composition may really crystallise or unmix. VASP then calculated the cells in r²SCAN+rVV10 at one k-point, without spin. A cell counts as relaxed if no force is over 0.15 eV/Å. A learned potential proposes how the ions follow a strain or a field, and directions in which it slides are pinned. That can leave one cell's modulus a fifth too high. The moduli are Voigt's averages, an upper bound. Neighbours are counted within 1.32 times the cation's usual distance to its three nearest anions, and their means are over the cations. The mean bond length averages each kind of bond's median. The formation energy is from the elements' crystals and molecules, whose runs had their own cutoff and k-meshes, with no correction. The electrons' responses are plain r²SCAN's. ε∞ is from our DFT code, by perturbation theory on a 3×3×3 mesh, with the cells as VASP had relaxed them. The ions' part of κ is VASP's, with Born charges from a finite field at one k-point. The spectrum is VASP's, of independent electrons on a 3×3×3 mesh, with the empty bands raised by HSE06's shift. Tauc's line is fitted where α is 30,000 to 200,000 per cm, and no gap is given where it ends well below the cells' lowest transitions. The index is at 633 nm, from our DFT code's ε∞, with that spectrum's dispersion.", "check_against_measurements": {"summary": "Against measurements on dense films and bulk glasses of oxides and oxynitrides, this method's mean error, and its root-mean-square error in a change, were: density 1% low and 5% (45 cases); Young's modulus 18% low and 21% (29 cases); index 1% high and 3% (34 cases); dielectric constant κ 3% low and 37% (76 cases); Tauc gap 13% low and 23% (31 cases, and 1 with no value). Over amorphous materials of all sorts, they were 1% high and 2% for 50 bond lengths, and 1% high and 13% for 53 coordination numbers. No formation energy or thermal conductivity was compared. Those cases had ε∞ from VASP's finite field at one k-point, so the index and κ with our DFT code's ε∞ haven't been compared with measurements.", "properties": {"density": {"bar": "met", "least_change_taken_as_resolved": "12%"}, "Young's modulus": {"bar": "missed, with an error in a change of 21% (23% among films), against a bar of 11% and 64% for predicting no change", "least_change_taken_as_resolved": "26%"}, "refractive index": {"bar": "missed, with an error in a change of 4.1% among films, against a bar of 3.5% and 19% for predicting no change", "least_change_taken_as_resolved": "7%"}, "dielectric constant κ": {"bar": "missed, with an error in a change of 37% (45% among films), against a bar of 15% and 90% for predicting no change", "least_change_taken_as_resolved": "57%"}, "mean bond length": {"bar": "missed, with an error in a change of 2.7% among films, against a bar of 2% and 22% for predicting no change", "least_change_taken_as_resolved": "4%"}, "mean coordination number": {"bar": "missed, with an error in a change of 13% (15% among films), against a bar of 10% and 69% for predicting no change", "least_change_taken_as_resolved": "17%"}}}, "atoms_in_the_cell": {"In": 22, "O": 65, "Sn": 16}, "density_g_per_cm3": 6.732, "youngs_modulus_gpa": 116.56, "mean_coordination": 5.658, "mean_bond_length_angstrom": 2.112, "formation_energy_ev_per_atom": -1.767, "static_dielectric_constant": 14.493, "refractive_index": 2.169, "bulk_modulus_gpa": 112.893, "shear_modulus_gpa": 43.888, "electronic_dielectric_constant": 4.415, "hse06_gap_between_levels_at_gamma_ev": 2.151, "failures": [], "structure_from_the_learned_potential": {"cubic_cell_side_angstrom": 11.052, "positions_angstrom": {"In": [[6.527, 3.095, 4.052], [11.006, 7.007, 7.477], [3.242, 5.915, 7.341], [1.654, 7.21, 4.556], [3.941, 3.124, 1.556], [4.482, 0.475, 9.919], [5.659, 6.836, 1.712], [7.864, 7.03, 10.324], [4.674, 10.589, 1.824], [9.338, 1.475, 6.066], [1.411, 9.521, 2.146], [9.149, 7.857, 2.571], [0.306, 4.056, 3.495], [9.001, 4.81, 1.596], [9.259, 4.2, 9.174], [8.739, 6.135, 5.23], [2.409, 1.042, 4.298], [6.909, 4.189, 7.134], [2.791, 9.879, 6.746], [7.876, 1.246, 8.982], [8.501, 9.109, 7.685], [9.486, 10.52, 0.641]], "O": [[6.488, 0.776, 10.456], [8.661, 1.189, 1.542], [4.969, 10.42, 8.011], [5.895, 2.05, 6.055], [0.427, 6.275, 1.226], [6.148, 1.099, 2.386], [1.248, 5.671, 6.428], [7.339, 3.696, 2.157], [10.563, 3.365, 1.718], [7.876, 7.712, 4.184], [2.952, 10.621, 2.99], [8.161, 1.969, 4.411], [4.527, 9.479, 5.548], [3.349, 4.832, 9.234], [9.591, 7.64, 8.951], [6.714, 8.369, 6.523], [10.847, 3.034, 5.178], [5.537, 3.31, 8.368], [6.68, 10.42, 4.541], [7.065, 8.678, 9.234], [9.505, 5.624, 10.718], [4.056, 5.313, 1.98], [1.02, 8.951, 0.141], [10.893, 1.815, 7.48], [9.517, 11.036, 9.687], [2.531, 7.839, 2.74], [3.75, 1.19, 0.807], [3.409, 1.82, 8.855], [2.19, 3.295, 7.323], [0.004, 8.559, 3.584], [4.311, 4.385, 6.09], [7.4, 5.203, 8.973], [1.204, 7.178, 9.173], [10.294, 10.206, 7.297], [7.786, 6.584, 1.495], [8.45, 2.781, 7.612], [9.838, 5.63, 3.469], [1.301, 10.832, 5.454], [0.247, 0.164, 1.588], [4.043, 9.731, 10.832], [5.834, 6.539, 10.734], [3.468, 8.165, 8.121], [3.261, 7.085, 0.007], [0.312, 4.222, 8.922], [5.473, 3.487, 0.133], [8.379, 9.756, 2.251], [2.127, 3.55, 0.447], [9.566, 10.949, 4.663], [5.523, 8.804, 2.502], [5.262, 6.243, 8.001], [3.615, 0.907, 6.028], [9.713, 5.206, 7.006], [1.876, 10.244, 8.684], [1.817, 2.448, 2.913], [5.569, 6.476, 3.81], [9.636, 7.935, 6.132], [8.374, 2.782, 10.409], [7.231, 4.71, 5.241], [9.468, 8.366, 0.469], [3.511, 6.795, 5.412], [1.226, 8.383, 6.23], [4.504, 3.314, 3.605], [1.975, 5.318, 3.551], [7.659, 0.067, 7.219], [0.863, 1.659, 10.148]], "Sn": [[5.371, 4.903, 9.679], [2.352, 6.26, 1.514], [5.998, 8.41, 4.495], [2.592, 8.604, 9.951], [2.069, 3.269, 9.457], [5.784, 0.013, 6.218], [10.772, 9.567, 5.395], [8.001, 0.313, 3.302], [0.207, 0.297, 8.705], [4.053, 5.225, 4.235], [0.865, 2.006, 1.122], [10.872, 7.264, 10.63], [7.046, 2.213, 0.795], [5.481, 8.275, 8.094], [4.104, 2.61, 7.049], [0.312, 3.864, 6.892]]}}, "structure_relaxed_by_dft": {"cubic_cell_side_angstrom": 11.047, "positions_angstrom": {"In": [[6.518, 3.092, 4.049], [11.0, 7.003, 7.465], [3.241, 5.935, 7.332], [1.642, 7.191, 4.543], [3.943, 3.119, 1.556], [4.476, 0.471, 9.913], [5.66, 6.833, 1.717], [7.86, 7.028, 10.327], [4.668, 10.586, 1.823], [9.321, 1.491, 6.057], [1.417, 9.512, 2.144], [9.152, 7.84, 2.572], [0.303, 4.05, 3.497], [8.993, 4.801, 1.59], [9.253, 4.198, 9.172], [8.717, 6.139, 5.226], [2.412, 1.047, 4.298], [6.902, 4.21, 7.138], [2.785, 9.866, 6.728], [7.873, 1.253, 8.977], [8.507, 9.107, 7.687], [9.486, 10.511, 0.644]], "O": [[6.482, 0.781, 10.452], [8.653, 1.184, 1.544], [4.995, 10.423, 8.019], [5.887, 2.049, 6.058], [0.426, 6.268, 1.219], [6.134, 1.104, 2.387], [1.244, 5.66, 6.411], [7.324, 3.705, 2.156], [10.552, 3.36, 1.714], [7.866, 7.716, 4.18], [2.956, 10.606, 3.002], [8.154, 1.973, 4.403], [4.533, 9.471, 5.561], [3.344, 4.836, 9.214], [9.59, 7.635, 8.942], [6.722, 8.358, 6.528], [10.842, 3.018, 5.175], [5.536, 3.313, 8.366], [6.668, 10.421, 4.534], [7.071, 8.677, 9.24], [9.508, 5.622, 10.713], [4.068, 5.308, 1.98], [1.013, 8.951, 0.131], [10.862, 1.816, 7.492], [9.512, 11.033, 9.683], [2.523, 7.818, 2.724], [3.726, 1.189, 0.799], [3.415, 1.836, 8.866], [2.171, 3.261, 7.31], [0.005, 8.555, 3.58], [4.282, 4.381, 6.089], [7.398, 5.208, 8.988], [1.208, 7.175, 9.155], [10.314, 10.175, 7.311], [7.778, 6.572, 1.497], [8.433, 2.792, 7.608], [9.836, 5.633, 3.47], [1.295, 10.831, 5.445], [0.259, 0.165, 1.58], [4.045, 9.715, 10.83], [5.821, 6.553, 10.727], [3.474, 8.163, 8.115], [3.248, 7.066, 11.039], [0.312, 4.231, 8.919], [5.469, 3.489, 0.129], [8.387, 9.741, 2.257], [2.125, 3.575, 0.449], [9.555, 10.941, 4.671], [5.509, 8.8, 2.501], [5.276, 6.24, 7.982], [3.608, 0.904, 6.03], [9.701, 5.201, 6.994], [1.894, 10.249, 8.679], [1.814, 2.447, 2.912], [5.578, 6.467, 3.817], [9.631, 7.931, 6.121], [8.383, 2.781, 10.418], [7.216, 4.71, 5.237], [9.463, 8.357, 0.466], [3.506, 6.803, 5.397], [1.231, 8.371, 6.22], [4.492, 3.303, 3.611], [1.979, 5.297, 3.547], [7.672, 0.069, 7.209], [0.866, 1.661, 10.145]], "Sn": [[5.364, 4.908, 9.679], [2.353, 6.228, 1.504], [5.99, 8.407, 4.495], [2.592, 8.599, 9.944], [2.065, 3.275, 9.452], [5.793, 0.017, 6.22], [10.768, 9.563, 5.394], [7.999, 0.307, 3.3], [0.213, 0.294, 8.705], [4.058, 5.222, 4.236], [0.868, 2.011, 1.122], [10.869, 7.255, 10.617], [7.043, 2.214, 0.797], [5.49, 8.272, 8.1], [4.098, 2.608, 7.053], [0.307, 3.859, 6.888]]}}, "run_times": ["melt and quench on the learned potential PET-MAD-S 1.6, 3 runs (98 atoms): 7,139 to 14,833 s each on 4 vCPUs (Intel Xeon).", "r²SCAN response to a field in our DFT code, 4 runs (98 to 103 atoms): 30 to 37 s each on one H100."]}